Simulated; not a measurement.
{"material": "amorphous Er₁O₀.₉₁N₀.₃₉ on monolayer MoSe₂", "family": "amorphous insulators on monolayer channels", "design": {"channel": "MoSe2", "host": "Er", "guest": null, "share": 0.3, "nitrogen": 0.3}, "what": "one periodic stack of amorphous Er₁O₀.₉₁N₀.₃₉ and monolayer MoSe₂, with two interfaces", "formula": "Er51Mo12H8N21O49Se24", "method": "A stack is periodic, with one perfect trigonal prismatic sheet of 12 formula units between the two faces of a film of the insulator. The film was melted and quenched alone by the learned potential PET-MAD, with every mass set to 25 u, and four hydrogens on each face, which extra anions balance (two H₂O in an oxide). Restraints kept it within 21 Å, the anions apart, and each hydrogen on an anion near its face. That potential, with D3's dispersion, laid the sheet on the film and set the stack's height. Then r²SCAN+rVV10 relaxed its atoms for up to about eight steps at Γ, and r²SCAN at one other k-point lined up the sheet and the film's middle by the potentials at their atoms. The insulator's edges are medians over 6 cells of the glass alone, which PET-MAD quenched and r²SCAN relaxed. They are from PBE0 with 1/ε∞ of exact exchange, in one snapshot of PET-MAD's zero-point and 300 K vibrations. The sheet is cut from the 2H crystal, as r²SCAN+rVV10 relaxes that. Its edges are the free sheet's in HSE06, each moved as spin–orbit coupling moves r²SCAN's. The code is our DFT code, but for the crystal, the spin–orbit shifts and the glass's ε∞, which are VASP's.", "check_against_measurements": {"summary": "This method failed its check, against 20 barriers for holes by photoemission on MoS₂ and WS₂ of one or more layers. A change of insulator was 1.31 eV off (root mean square), where 0.5 was allowed and predicting no change gives 1.28. The values were 1.0 eV off, and the worst, one each of TiO₂ and ZnO, 2.5 eV. Three changes of channel on silica were 0.95 eV off, against 0.57. Six conduction edges by internal photoemission were from 0.4 eV too low to 1.4 eV too high. These figures are from before hydrogen was tethered to the anions in the melt. The channel's gap, which the barrier for electrons subtracts, is unchecked, as are the density, the permittivity and the bonds.", "properties": {}}, "known_limit": "Where our DFT code holds a lanthanide's 4f shell in the core, it uses pslibrary's PAW files with an added f projector. That projector was set by agreement with VASP, so a repeat in VASP isn't wholly independent.", "caveats": ["The barriers rest on the dipoles of the film's faces, which the potential and the assumed amount of hydrogen set, and the standard errors leave that out. The potential feels no long-range field, and nothing keeps a film unpolarised. So a stack's barriers are for the film's middle, between faces whose own can differ by 2 eV. An insulator that is grown on a sheet may meet it quite differently, and its screening of the sheet's gap isn't included.", "A stack has a gap if r²SCAN gives it over 0.3 eV at its one k-point. The others are averaged in, and the mean is unsound if they are the majority.", "The learned potential treated Er as Y. DFT has Er with its 4f shell in the core, so the edges leave out any 4f levels.", "By our own rule, a cell is partly crystallised if its cations' strongest Bragg peak is over half a perfect crystal's. Glassy ones have 0.15 to 0.4 of it, and some lie between.", "The hybrid's gaps of these glasses can miss those of real films by about 2 eV either way. Silica's is 9.9 eV against a measured 8.9 (Afanas'ev and Stesmans, 2000).", "The quick quench leaves defects in some films, such as molecules of water, or silicon with under four anions."], "this_stack": {"electron_barrier_ev": null, "hole_barrier_ev": null, "r2scan_gap_at_one_k_point_ev": 0.119}, "mean_of_all_stacks": {"electron_barrier_ev": null, "hole_barrier_ev": null, "percent_with_a_gap": 25.0}, "partly_crystallised": false, "strongest_bragg_peak_of_the_cations": 0.291, "closest_pair_across_without_hydrogen": {"atoms": "Se–O", "angstrom": 3.18}, "hydrogens_on_no_anion": 0, "oxygens_with_two_or_more_hydrogens": 0, "quench_ps": 14.1, "structure_from_learned_potential": {"lattice_angstrom": [[11.46, 0.0, 0.0], [-5.73, 9.924, 0.0], [0.0, 0.0, 26.204]], "sites_fractional": [["Mo", 0.1694, 0.6665, 0.052], ["Se", 0.8388, 0.3351, 0.9884], ["Se", 0.8393, 0.3339, 0.1147], ["Mo", 0.3383, 0.001, 0.0524], ["Se", 0.0041, 0.6671, 0.9886], ["Se", 0.0043, 0.6673, 0.1157], ["Mo", 0.1733, 0.1694, 0.0518], ["Se", 0.8382, 0.8327, 0.9891], ["Se", 0.8407, 0.8368, 0.1156], ["Mo", 0.338, 0.5015, 0.0541], ["Se", 0.0069, 0.1684, 0.9879], ["Se", 0.0069, 0.1695, 0.1133], ["Mo", 0.5064, 0.8382, 0.0535], ["Se", 0.1743, 0.5018, 0.9887], ["Se", 0.1695, 0.5003, 0.1159], ["Mo", 0.5065, 0.3364, 0.0525], ["Se", 0.1696, 0.9982, 0.99], ["Se", 0.1718, 0.0025, 0.1155], ["Mo", 0.6754, 0.6683, 0.054], ["Se", 0.3407, 0.3388, 0.99], ["Se", 0.3392, 0.3342, 0.1162], ["Mo", 0.8392, 0.0013, 0.0513], ["Se", 0.5084, 0.6703, 0.9941], ["Se", 0.5063, 0.6701, 0.1168], ["Mo", 0.6732, 0.1677, 0.0516], ["Se", 0.3387, 0.8335, 0.9894], ["Se", 0.3342, 0.8332, 0.1149], ["Mo", 0.8381, 0.5011, 0.0522], ["Se", 0.5054, 0.1685, 0.9889], ["Se", 0.506, 0.1679, 0.1152], ["Mo", 0.0039, 0.8328, 0.0526], ["Se", 0.6722, 0.5028, 0.989], ["Se", 0.6719, 0.4995, 0.1164], ["Mo", 0.0056, 0.3349, 0.0512], ["Se", 0.6715, 0.0004, 0.9886], ["Se", 0.6748, 0.0045, 0.1146], ["O", 0.9285, 0.6104, 0.7324], ["O", 0.4022, 0.417, 0.6049], ["Er", 0.6082, 0.1397, 0.6762], ["O", 0.1521, 0.2516, 0.229], ["N", 0.8449, 0.0175, 0.2185], ["O", 0.1183, 0.6007, 0.2367], ["N", 0.0638, 0.6953, 0.3486], ["Er", 0.6971, 0.9141, 0.7519], ["Er", 0.5892, 0.6031, 0.6463], ["O", 0.0583, 0.8038, 0.6341], ["Er", 0.6688, 0.7157, 0.5223], ["O", 0.056, 0.1255, 0.3306], ["O", 0.5193, 0.7033, 0.5795], ["N", 0.313, 0.1199, 0.5363], ["Er", 0.6704, 0.9347, 0.61], ["O", 0.8166, 0.1144, 0.7925], ["Er", 0.2832, 0.4553, 0.7481], ["Er", 0.4151, 0.7652, 0.7003], ["O", 0.0209, 0.2463, 0.5408], ["N", 0.4262, 0.114, 0.8171], ["O", 0.564, 0.5045, 0.4926], ["Er", 0.5274, 0.1449, 0.557], ["O", 0.3608, 0.8902, 0.4338], ["O", 0.4561, 0.2714, 0.2454], ["Er", 0.017, 0.7294, 0.8019], ["Er", 0.3364, 0.6915, 0.2605], ["O", 0.6364, 0.809, 0.6779], ["O", 0.4072, 0.339, 0.3442], ["Er", 0.9906, 0.1877, 0.6839], ["Er", 0.2217, 0.933, 0.4846], ["Er", 0.9463, 0.6804, 0.5721], ["Er", 0.7168, 0.7451, 0.3062], ["O", 0.5101, 0.6145, 0.255], ["Er", 0.5303, 0.4808, 0.4115], ["Er", 0.2109, 0.1872, 0.3863], ["Er", 0.5458, 0.8952, 0.3885], ["N", 0.5033, 0.9783, 0.6102], ["O", 0.1839, 0.5027, 0.8327], ["O", 0.2318, 0.7856, 0.535], ["Er", 0.0454, 0.0342, 0.2581], ["Er", 0.6356, 0.1418, 0.8094], ["Er", 0.3078, 0.5515, 0.6019], ["Er", 0.683, 0.0417, 0.2677], ["O", 0.7035, 0.1003, 0.4104], ["O", 0.5719, 0.2653, 0.6233], ["O", 0.564, 0.452, 0.7025], ["Er", 0.3643, 0.7265, 0.4882], ["Er", 0.3752, 0.3527, 0.5248], ["N", 0.0687, 0.394, 0.7213], ["Er", 0.1521, 0.5558, 0.364], ["N", 0.9616, 0.3765, 0.4086], ["O", 0.4381, 0.6287, 0.8819], ["Er", 0.0798, 0.9579, 0.6886], ["O", 0.7496, 0.6899, 0.3863], ["N", 0.2258, 0.4757, 0.2988], ["O", 0.0779, 0.0979, 0.6306], ["Er", 0.7507, 0.2931, 0.4401], ["Er", 0.5998, 0.6376, 0.8274], ["O", 0.2036, 0.8086, 0.8547], ["O", 0.5368, 0.9764, 0.7426], ["O", 0.4857, 0.7044, 0.7761], ["O", 0.3569, 0.773, 0.3354], ["O", 0.8069, 0.9428, 0.5491], ["Er", 0.3425, 0.3771, 0.2678], ["Er", 0.032, 0.0543, 0.5493], ["O", 0.1654, 0.9857, 0.4068], ["Er", 0.7232, 0.4665, 0.7511], ["O", 0.2688, 0.164, 0.8882], ["Er", 0.7711, 0.0434, 0.4833], ["N", 0.3115, 0.0381, 0.6818], ["Er", 0.1165, 0.3662, 0.4674], ["O", 0.2961, 0.337, 0.4453], ["Er", 0.0536, 0.3737, 0.2469], ["Er", 0.3919, 0.054, 0.2376], ["O", 0.2575, 0.6938, 0.6403], ["Er", 0.2584, 0.3919, 0.8757], ["O", 0.2542, 0.577, 0.4328], ["Er", 0.3177, 0.9527, 0.7566], ["O", 0.9667, 0.5088, 0.6048], ["N", 0.9766, 0.1009, 0.44], ["Er", 0.8498, 0.5685, 0.3735], ["O", 0.7786, 0.5291, 0.2981], ["N", 0.2358, 0.7261, 0.7507], ["Er", 0.2505, 0.8895, 0.3531], ["Er", 0.9431, 0.8944, 0.4246], ["O", 0.8947, 0.816, 0.2649], ["Er", 0.3381, 0.004, 0.886], ["O", 0.7691, 0.5992, 0.8164], ["Er", 0.5899, 0.3181, 0.3122], ["N", 0.1919, 0.9387, 0.2736], ["O", 0.917, 0.9977, 0.7254], ["N", 0.5934, 0.8252, 0.4645], ["N", 0.1071, 0.9441, 0.7796], ["Er", 0.3259, 0.7167, 0.8285], ["Er", 0.8812, 0.298, 0.5805], ["Er", 0.0677, 0.5781, 0.6872], ["O", 0.503, 0.9434, 0.8667], ["O", 0.7547, 0.8457, 0.8199], ["Er", 0.2786, 0.8841, 0.6124], ["N", 0.8007, 0.1476, 0.645], ["O", 0.531, 0.1046, 0.3032], ["O", 0.3853, 0.5668, 0.6808], ["O", 0.2499, 0.2595, 0.7206], ["Er", 0.961, 0.0175, 0.8079], ["N", 0.7261, 0.2052, 0.5189], ["O", 0.6918, 0.2697, 0.7433], ["O", 0.8682, 0.2415, 0.2885], ["N", 0.9871, 0.8453, 0.502], ["Er", 0.0149, 0.7097, 0.2665], ["Er", 0.8943, 0.1611, 0.3636], ["Er", 0.9845, 0.3306, 0.8013], ["O", 0.4036, 0.4222, 0.8164], ["O", 0.8109, 0.3437, 0.8417], ["O", 0.2763, 0.4946, 0.5247], ["Er", 0.2894, 0.1983, 0.7972], ["N", 0.7089, 0.9264, 0.3298], ["N", 0.1097, 0.2329, 0.8247], ["N", 0.6523, 0.3876, 0.397], ["Er", 0.3895, 0.2632, 0.6594], ["N", 0.4797, 0.9086, 0.2244], ["O", 0.7519, 0.6562, 0.5897], ["H", 0.5472, 0.6289, 0.2209], ["H", 0.8003, 0.9251, 0.2015], ["H", 0.4988, 0.8899, 0.1883], ["H", 0.8714, 0.0818, 0.1884], ["H", 0.8049, 0.3942, 0.8698], ["H", 0.4619, 0.6626, 0.9165], ["H", 0.5538, 0.9251, 0.8916], ["H", 0.1853, 0.13, 0.9067]]}, "structure_after_r2scan": {"lattice_angstrom": [[11.46, 0.0, 0.0], [-5.73, 9.924, 0.0], [0.0, 0.0, 26.204]], "sites_fractional": [["Mo", 0.1662, 0.6333, 0.0565], ["Se", 0.8333, 0.3, 0.9931], ["Se", 0.8341, 0.2985, 0.1202], ["Mo", 0.333, 0.9645, 0.0567], ["Se", 0.9991, 0.6321, 0.9931], ["Se", 0.0001, 0.633, 0.1207], ["Mo", 0.1701, 0.1354, 0.0554], ["Se", 0.833, 0.7978, 0.9934], ["Se", 0.8354, 0.8018, 0.1205], ["Mo", 0.3326, 0.4656, 0.0583], ["Se", 0.0016, 0.1333, 0.9919], ["Se", 0.0041, 0.134, 0.1181], ["Mo", 0.4992, 0.8015, 0.0576], ["Se", 0.1685, 0.4666, 0.9931], ["Se", 0.1642, 0.4658, 0.1207], ["Mo", 0.4996, 0.3009, 0.0566], ["Se", 0.1664, 0.9645, 0.9931], ["Se", 0.1672, 0.9675, 0.12], ["Mo", 0.669, 0.6328, 0.0581], ["Se", 0.3355, 0.3048, 0.993], ["Se", 0.3333, 0.2989, 0.1211], ["Mo", 0.8345, 0.9668, 0.0557], ["Se", 0.5018, 0.6335, 0.9967], ["Se", 0.5007, 0.6342, 0.1214], ["Mo", 0.6666, 0.1324, 0.0564], ["Se", 0.3334, 0.7989, 0.9928], ["Se", 0.3305, 0.7985, 0.121], ["Mo", 0.8332, 0.4661, 0.057], ["Se", 0.4991, 0.1328, 0.993], ["Se", 0.4994, 0.1322, 0.1203], ["Mo", 0.9999, 0.7986, 0.0567], ["Se", 0.6675, 0.4674, 0.9936], ["Se", 0.6666, 0.4648, 0.1212], ["Mo", 0.0006, 0.2992, 0.0559], ["Se", 0.6658, 0.9656, 0.9929], ["Se", 0.6685, 0.9681, 0.1197], ["O", 0.9364, 0.5887, 0.7367], ["O", 0.4448, 0.4324, 0.6048], ["Er", 0.5857, 0.1198, 0.6666], ["O", 0.1495, 0.2762, 0.2357], ["N", 0.8546, 0.0345, 0.2251], ["O", 0.134, 0.6244, 0.2401], ["N", 0.0648, 0.7051, 0.35], ["Er", 0.729, 0.9566, 0.731], ["Er", 0.6086, 0.6202, 0.6412], ["O", 0.0724, 0.8307, 0.6335], ["Er", 0.6817, 0.7377, 0.5167], ["O", 0.0713, 0.151, 0.3361], ["O", 0.5213, 0.7062, 0.5727], ["N", 0.3158, 0.1403, 0.525], ["Er", 0.6552, 0.9293, 0.6016], ["O", 0.8167, 0.1259, 0.7852], ["Er", 0.2879, 0.4379, 0.7407], ["Er", 0.412, 0.749, 0.7047], ["O", 0.9627, 0.2417, 0.5392], ["N", 0.422, 0.1026, 0.815], ["O", 0.5675, 0.5298, 0.491], ["Er", 0.5158, 0.1512, 0.5478], ["O", 0.3573, 0.91, 0.4389], ["O", 0.4408, 0.2795, 0.2507], ["Er", 0.0574, 0.7489, 0.7898], ["Er", 0.3423, 0.7086, 0.2719], ["O", 0.6219, 0.8109, 0.6716], ["O", 0.4023, 0.3459, 0.3501], ["Er", 0.991, 0.2033, 0.6659], ["Er", 0.208, 0.9449, 0.4857], ["Er", 0.9599, 0.7079, 0.5718], ["Er", 0.7211, 0.7562, 0.3077], ["O", 0.5001, 0.6201, 0.2626], ["Er", 0.5255, 0.4948, 0.4134], ["Er", 0.2106, 0.2002, 0.3971], ["Er", 0.5567, 0.9217, 0.3907], ["N", 0.4975, 0.9786, 0.5907], ["O", 0.1643, 0.4968, 0.8361], ["O", 0.2077, 0.7949, 0.5365], ["Er", 0.0534, 0.056, 0.2663], ["Er", 0.6307, 0.1401, 0.7988], ["Er", 0.3271, 0.5565, 0.6017], ["Er", 0.6911, 0.0602, 0.2732], ["O", 0.7194, 0.1245, 0.4091], ["O", 0.6064, 0.2728, 0.6141], ["O", 0.6021, 0.4856, 0.6995], ["Er", 0.3761, 0.7755, 0.492], ["Er", 0.3852, 0.3645, 0.5251], ["N", 0.0801, 0.3972, 0.7135], ["Er", 0.1579, 0.5769, 0.3777], ["N", 0.972, 0.3907, 0.4106], ["O", 0.4395, 0.6297, 0.8769], ["Er", 0.1244, 0.0113, 0.6788], ["O", 0.7627, 0.7198, 0.3872], ["N", 0.2253, 0.4965, 0.3099], ["O", 0.0858, 0.1207, 0.6195], ["Er", 0.7578, 0.3149, 0.4368], ["Er", 0.5886, 0.6401, 0.8144], ["O", 0.1954, 0.8022, 0.8558], ["O", 0.5376, 0.9688, 0.7359], ["O", 0.429, 0.6578, 0.773], ["O", 0.3586, 0.7912, 0.3448], ["O", 0.803, 0.9572, 0.5457], ["Er", 0.3344, 0.3893, 0.2783], ["Er", 0.0218, 0.0748, 0.5417], ["O", 0.157, 0.9925, 0.4085], ["Er", 0.7304, 0.4608, 0.753], ["O", 0.2634, 0.1482, 0.887], ["Er", 0.779, 0.0782, 0.4855], ["N", 0.345, 0.0535, 0.671], ["Er", 0.1134, 0.3747, 0.4751], ["O", 0.3067, 0.3688, 0.4468], ["Er", 0.0615, 0.4022, 0.2563], ["Er", 0.4006, 0.0715, 0.2448], ["O", 0.266, 0.6914, 0.6404], ["Er", 0.2523, 0.391, 0.8683], ["O", 0.2458, 0.5968, 0.4522], ["Er", 0.3355, 0.9698, 0.7473], ["O", 0.956, 0.5204, 0.6062], ["N", 0.9946, 0.1275, 0.4446], ["Er", 0.8434, 0.5902, 0.3714], ["O", 0.7476, 0.549, 0.3008], ["N", 0.2307, 0.7447, 0.7503], ["Er", 0.2476, 0.9006, 0.3594], ["Er", 0.9418, 0.914, 0.4248], ["O", 0.9091, 0.8388, 0.272], ["Er", 0.3386, 0.9953, 0.882], ["O", 0.722, 0.5672, 0.816], ["Er", 0.5804, 0.3354, 0.3168], ["N", 0.2015, 0.9549, 0.2793], ["O", 0.9467, 0.0363, 0.7143], ["N", 0.5977, 0.8542, 0.4653], ["N", 0.1252, 0.9629, 0.7691], ["Er", 0.3104, 0.7064, 0.827], ["Er", 0.8374, 0.306, 0.5823], ["Er", 0.0678, 0.5761, 0.6824], ["O", 0.491, 0.9276, 0.8631], ["O", 0.7495, 0.8444, 0.7926], ["Er", 0.2817, 0.8767, 0.6119], ["N", 0.7815, 0.1312, 0.6448], ["O", 0.5429, 0.129, 0.3055], ["O", 0.3939, 0.5592, 0.6776], ["O", 0.2849, 0.2546, 0.7166], ["Er", 0.9667, 0.0174, 0.7943], ["N", 0.7134, 0.2271, 0.5131], ["O", 0.623, 0.2471, 0.7334], ["O", 0.8761, 0.2561, 0.2925], ["N", 0.9787, 0.8624, 0.501], ["Er", 0.0371, 0.7422, 0.2697], ["Er", 0.9133, 0.1939, 0.368], ["Er", 0.9898, 0.3322, 0.7922], ["O", 0.3946, 0.4161, 0.8124], ["O", 0.8015, 0.3508, 0.8197], ["O", 0.2399, 0.425, 0.5413], ["Er", 0.2923, 0.1933, 0.7971], ["N", 0.698, 0.9296, 0.3302], ["N", 0.1103, 0.2316, 0.8173], ["N", 0.6558, 0.4089, 0.3978], ["Er", 0.4505, 0.2982, 0.6623], ["N", 0.483, 0.9241, 0.2291], ["O", 0.7659, 0.6841, 0.5853], ["H", 0.5351, 0.6238, 0.2286], ["H", 0.8149, 0.9489, 0.2036], ["H", 0.5085, 0.8884, 0.1976], ["H", 0.8894, 0.1113, 0.1993], ["H", 0.8021, 0.4088, 0.8467], ["H", 0.4653, 0.6587, 0.9117], ["H", 0.5473, 0.9075, 0.8844], ["H", 0.1736, 0.1144, 0.9003]]}, "definitions": "The barrier for holes is the channel's valence edge less the insulator's, and that for electrons is the insulator's conduction edge less the channel's. By our own rule, the glass's valence edge passes over one filled level for every 20 anions, which in oxides usually puts it 0.2 to 0.7 eV under the highest, and with nitrogen can put it further. Its conduction edge passes over up to as many empty levels that are spread over fewer than ten atoms.", "notes_on_the_results": {"why_null": "Most of this design's stacks have no gap, so charge can cross their interfaces and pin the line-up. The mean barriers are left null, as are those of each stack with no gap."}, "run_times": ["r²SCAN and HSE06 on the channel in our DFT code, 2 runs (3 to 12 atoms): 10 to 58 s each on 16 vCPUs (AMD EPYC).", "melt, quench and vibrations of the glass with PET-MAD, 6 runs (99 atoms): 1,935 to 2,659 s each on 4 vCPUs (AMD EPYC).", "r²SCAN relaxation of the glass in our DFT code, 6 runs (99 atoms): 198 to 2,080 s each on 16 vCPUs (AMD EPYC, Intel Xeon).", "levels of the glass in our DFT code, once with HSE06 and twice with dielectric-dependent PBE0, 6 runs (99 atoms): 238 to 650 s each on 16 vCPUs (AMD EPYC, Intel Xeon).", "melt and quench of the film with PET-MAD, 16 runs (129 atoms): 1,368 to 2,570 s each on 4 vCPUs (AMD EPYC, Intel Xeon).", "relaxation of the sheet on the film with PET-MAD and D3, 16 runs (165 atoms): 214 to 756 s each on 4 vCPUs (AMD EPYC).", "r²SCAN+rVV10 relaxation of the stack in our DFT code, 16 runs (165 atoms): 118 to 369 s each on 16 vCPUs (AMD EPYC, Intel Xeon)."]}